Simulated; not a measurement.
{"material": "amorphous Ge₀.₆Al₀.₄O₁.₈ on 4H-SiC", "family": "amorphous insulators on GaN and silicon carbide", "design": {"channel": "4H-SiC", "host": "Ge", "guest": "Al", "share": 0.4, "nitrogen": 0}, "what": "one cell of amorphous Ge₀.₆Al₀.₄O₁.₈", "formula": "Al16Ge24O72", "method": "Quenched from the melt with the learned potential PET-MAD, which also gave the vibrations, and relaxed with its cell in r²SCAN (our DFT code). The gap with vibrations is from one snapshot, so its difference from the gap at rest is noisy. A gap is at Γ. It passes over one filled level for every 20 anions, and up to as many empty ones that are spread over fewer than ten atoms. The optical permittivity is from r²SCAN in VASP.", "check_against_measurements": {"summary": "Barriers for holes were compared with 18 photoemission values from three groups, mostly of simple oxides on GaN. A change of insulator within one group's values was 0.63 eV off, against 1.03 eV for predicting no change, but among the metal oxides alone it was hardly better than predicting no change. Barriers for electrons failed the same check (1.6 eV off, no better than no change), and oxynitrides, the interface's own dipole and the other properties are unchecked.", "properties": {"barrier for holes": {"bar": "missed, with an error in a change of 0.63 eV, where 0.5 was allowed and predicting no change gives 1.03", "least_change_taken_as_resolved": "0.65 eV"}}, "failed": {"barrier for electrons": "an error in a change of 1.63 eV, against a bar of 0.50 and 1.60 for predicting no change"}}, "known_limit": "Against 12 measured cases on GaN and SiC, ten of this method's conduction edges were within about 0.8 eV, as often high as low. MgO's was about 3 eV too low, and that of an oxide of Al and Ti 1.5 eV too high. So a change in the barrier for electrons between insulators was no better than predicting none.", "caveats": ["By our own rule, a cell is partly crystallised if its cations' strongest Bragg peak is over half a perfect crystal's. Glassy ones have 0.15 to 0.4 of it, and some lie between.", "The hybrid's gaps of these glasses can miss those of real films by about 2 eV either way. Silica's is 9.9 eV against a measured 8.9 (Afanas'ev and Stesmans, 2000), and MgO's barriers on GaN are 2.3 eV for holes and 0.1 for electrons, against a measured 1.2 and 2.8 (Supardan and colleagues, 2019)."], "quench_ps": 14.7, "partly_crystallised": false, "density_g_cm3": 3.343, "optical_permittivity_zz": 2.561, "gap_ev": {"r2scan": 3.226, "hse06": 4.411, "dielectric_dependent_pbe0": 6.647, "dielectric_dependent_pbe0_with_vibrations": 6.326}, "cations": {"Al": {"anions_around": 4.25, "median_bond_angstrom": 1.768}, "Ge": {"anions_around": 4.125, "median_bond_angstrom": 1.75}}, "largest_force_left_ev_angstrom": 0.036, "structure_from_learned_potential": {"lattice_angstrom": [[11.819, 0.0, 0.0], [0.0, 11.819, 0.0], [0.0, 0.0, 11.819]], "sites_fractional": [["O", 0.8565, 0.3746, 0.2876], ["Al", 0.6355, 0.6831, 0.1714], ["Al", 0.0231, 0.4505, 0.0974], ["Al", 0.7096, 0.9586, 0.5419], ["Ge", 0.3838, 0.1066, 0.8106], ["O", 0.6713, 0.2065, 0.7129], ["O", 0.2494, 0.7155, 0.5765], ["O", 0.432, 0.0772, 0.4405], ["Ge", 0.7929, 0.7468, 0.7026], ["O", 0.1614, 0.9001, 0.6838], ["O", 0.4212, 0.2635, 0.2561], ["Ge", 0.253, 0.0192, 0.1409], ["Al", 0.9939, 0.7129, 0.1751], ["O", 0.2078, 0.0702, 0.4994], ["O", 0.5173, 0.052, 0.8468], ["O", 0.2619, 0.0331, 0.8488], ["O", 0.4486, 0.3338, 0.5002], ["O", 0.8287, 0.0416, 0.5565], ["O", 0.2882, 0.0657, 0.2806], ["Al", 0.2442, 0.796, 0.2714], ["Ge", 0.3747, 0.6073, 0.1216], ["Ge", 0.9644, 0.6248, 0.5297], ["Al", 0.1367, 0.2309, 0.0656], ["Al", 0.2984, 0.9779, 0.4278], ["O", 0.5379, 0.0332, 0.244], ["O", 0.4857, 0.5718, 0.8528], ["Ge", 0.3026, 0.367, 0.4909], ["O", 0.9585, 0.5586, 0.1859], ["O", 0.7316, 0.5962, 0.2486], ["Al", 0.139, 0.0149, 0.7699], ["O", 0.09, 0.7473, 0.2786], ["Ge", 0.9397, 0.2792, 0.9115], ["O", 0.0869, 0.1339, 0.7024], ["O", 0.8401, 0.6171, 0.6231], ["O", 0.2411, 0.3662, 0.3538], ["O", 0.5167, 0.6232, 0.1046], ["Ge", 0.8486, 0.5258, 0.2881], ["O", 0.6563, 0.9642, 0.3993], ["Ge", 0.1313, 0.1703, 0.5669], ["O", 0.1021, 0.5215, 0.003], ["Ge", 0.4048, 0.2038, 0.0274], ["O", 0.3547, 0.4605, 0.1409], ["Ge", 0.8727, 0.0157, 0.8948], ["Ge", 0.5338, 0.8977, 0.3191], ["O", 0.1087, 0.7349, 0.8425], ["O", 0.0051, 0.1933, 0.4853], ["O", 0.1319, 0.0888, 0.0942], ["O", 0.5975, 0.7784, 0.2759], ["Ge", 0.5656, 0.4111, 0.4522], ["Ge", 0.7923, 0.8673, 0.1182], ["O", 0.7448, 0.8263, 0.5951], ["O", 0.0693, 0.552, 0.6037], ["O", 0.0105, 0.9599, 0.8479], ["O", 0.8748, 0.7626, 0.82], ["O", 0.2805, 0.2635, 0.0918], ["Ge", 0.7312, 0.3157, 0.7804], ["O", 0.3912, 0.14, 0.6691], ["O", 0.2058, 0.2996, 0.5766], ["O", 0.8808, 0.7959, 0.2095], ["O", 0.5959, 0.0115, 0.6245], ["O", 0.7008, 0.305, 0.9248], ["O", 0.6794, 0.4516, 0.7395], ["O", 0.3805, 0.0645, 0.0702], ["O", 0.1987, 0.8701, 0.3969], ["O", 0.8821, 0.3265, 0.7841], ["O", 0.5498, 0.4368, 0.3077], ["O", 0.8831, 0.9025, 0.995], ["Al", 0.6999, 0.552, 0.6284], ["Ge", 0.7415, 0.4114, 0.0181], ["Ge", 0.3619, 0.6445, 0.8366], ["O", 0.9877, 0.7632, 0.5021], ["O", 0.8859, 0.1479, 0.9556], ["O", 0.6713, 0.6617, 0.7368], ["O", 0.7577, 0.9997, 0.8098], ["O", 0.0803, 0.277, 0.9388], ["O", 0.6949, 0.3307, 0.4714], ["Al", 0.0533, 0.842, 0.3945], ["Ge", 0.7644, 0.2806, 0.3513], ["Ge", 0.922, 0.0767, 0.451], ["Ge", 0.2136, 0.583, 0.6256], ["O", 0.8967, 0.3818, 0.0254], ["O", 0.6966, 0.7707, 0.067], ["O", 0.2419, 0.8757, 0.1448], ["O", 0.6492, 0.2198, 0.2702], ["O", 0.3703, 0.7781, 0.7741], ["O", 0.3929, 0.8733, 0.3468], ["O", 0.3027, 0.5056, 0.5383], ["O", 0.5261, 0.2758, 0.0653], ["O", 0.3786, 0.2346, 0.8879], ["O", 0.7201, 0.5416, 0.9566], ["Al", 0.6294, 0.5646, 0.8451], ["Al", 0.4549, 0.0439, 0.5816], ["Al", 0.1448, 0.6498, 0.9593], ["Ge", 0.9946, 0.8108, 0.9001], ["O", 0.0371, 0.7397, 0.0339], ["O", 0.3717, 0.9177, 0.5726], ["O", 0.301, 0.667, 0.229], ["O", 0.605, 0.5331, 0.5225], ["O", 0.8176, 0.1405, 0.3509], ["O", 0.9781, 0.9668, 0.3767], ["Al", 0.6345, 0.0698, 0.7603], ["Al", 0.4251, 0.1205, 0.3003], ["O", 0.2544, 0.5643, 0.7694], ["O", 0.7552, 0.9996, 0.1653], ["Al", 0.6888, 0.0636, 0.2781], ["Ge", 0.2859, 0.8321, 0.659], ["Ge", 0.2769, 0.3578, 0.2124], ["Ge", 0.5563, 0.3284, 0.2019], ["O", 0.906, 0.5437, 0.4222], ["O", 0.3012, 0.6494, 0.9813], ["O", 0.1123, 0.3478, 0.1643], ["O", 0.6823, 0.3991, 0.1477]]}, "structure_after_r2scan": {"lattice_angstrom": [[11.531, 0.051, -0.248], [0.051, 12.011, 0.277], [-0.248, 0.277, 11.942]], "sites_fractional": [["O", 0.8566, 0.3747, 0.2892], ["Al", 0.6369, 0.6921, 0.1713], ["Al", 0.0191, 0.4504, 0.1061], ["Al", 0.7131, 0.9636, 0.5432], ["Ge", 0.3859, 0.0952, 0.8131], ["O", 0.6545, 0.2151, 0.7164], ["O", 0.2505, 0.7121, 0.5778], ["O", 0.4329, 0.0739, 0.4406], ["Ge", 0.7911, 0.7442, 0.7019], ["O", 0.1576, 0.8957, 0.6801], ["O", 0.4153, 0.2651, 0.2579], ["Ge", 0.2494, 0.0211, 0.1409], ["Al", 0.9946, 0.7085, 0.1784], ["O", 0.2091, 0.0662, 0.4942], ["O", 0.5253, 0.0424, 0.8463], ["O", 0.2658, 0.0182, 0.8506], ["O", 0.4528, 0.3322, 0.5011], ["O", 0.8381, 0.0396, 0.5545], ["O", 0.2855, 0.066, 0.2786], ["Al", 0.2489, 0.7958, 0.2743], ["Ge", 0.3759, 0.609, 0.1253], ["Ge", 0.9615, 0.6212, 0.5296], ["Al", 0.1357, 0.2371, 0.0659], ["Al", 0.2976, 0.9754, 0.4241], ["O", 0.5356, 0.0387, 0.2445], ["O", 0.485, 0.5713, 0.8622], ["Ge", 0.3043, 0.372, 0.4889], ["O", 0.9583, 0.556, 0.1927], ["O", 0.7306, 0.6002, 0.2522], ["Al", 0.1408, 0.0055, 0.7663], ["O", 0.0956, 0.7397, 0.2819], ["Ge", 0.936, 0.2844, 0.9155], ["O", 0.0954, 0.1275, 0.6951], ["O", 0.8402, 0.6192, 0.626], ["O", 0.2476, 0.3875, 0.3494], ["O", 0.5183, 0.6307, 0.1042], ["Ge", 0.8477, 0.5229, 0.2934], ["O", 0.6616, 0.9652, 0.3988], ["Ge", 0.1389, 0.1658, 0.5616], ["O", 0.0977, 0.5227, 0.0136], ["Ge", 0.3998, 0.2053, 0.0236], ["O", 0.359, 0.4636, 0.1438], ["Ge", 0.8812, 0.0233, 0.8971], ["Ge", 0.5383, 0.9012, 0.3187], ["O", 0.0991, 0.735, 0.8473], ["O", 0.0086, 0.1888, 0.4759], ["O", 0.127, 0.0961, 0.0914], ["O", 0.6028, 0.7896, 0.2682], ["Ge", 0.5719, 0.4043, 0.4499], ["Ge", 0.7935, 0.8728, 0.1196], ["O", 0.744, 0.8294, 0.5947], ["O", 0.0708, 0.5474, 0.6062], ["O", 0.0136, 0.9586, 0.8492], ["O", 0.8611, 0.7668, 0.8271], ["O", 0.2815, 0.2748, 0.0832], ["Ge", 0.7174, 0.3189, 0.7846], ["O", 0.3851, 0.1272, 0.6703], ["O", 0.2089, 0.295, 0.5668], ["O", 0.887, 0.7986, 0.2129], ["O", 0.6001, 0.0172, 0.6226], ["O", 0.693, 0.3083, 0.9283], ["O", 0.6691, 0.4555, 0.7396], ["O", 0.3759, 0.0681, 0.0712], ["O", 0.1984, 0.8688, 0.3934], ["O", 0.8718, 0.3299, 0.7874], ["O", 0.551, 0.4322, 0.3061], ["O", 0.8843, 0.9074, 0.9967], ["Al", 0.6971, 0.5536, 0.6275], ["Ge", 0.7375, 0.4128, 0.0172], ["Ge", 0.3581, 0.6445, 0.8434], ["O", 0.9845, 0.7562, 0.4927], ["O", 0.8916, 0.15, 0.9596], ["O", 0.6653, 0.6607, 0.728], ["O", 0.769, 0.0139, 0.8025], ["O", 0.0814, 0.2878, 0.9367], ["O", 0.7009, 0.3185, 0.4704], ["Al", 0.0506, 0.8358, 0.3867], ["Ge", 0.7682, 0.2762, 0.3516], ["Ge", 0.9291, 0.0703, 0.4475], ["Ge", 0.218, 0.5793, 0.6286], ["O", 0.8949, 0.378, 0.0312], ["O", 0.6995, 0.7767, 0.0661], ["O", 0.237, 0.8802, 0.1484], ["O", 0.6491, 0.2224, 0.2669], ["O", 0.369, 0.7756, 0.7766], ["O", 0.3964, 0.8732, 0.348], ["O", 0.3076, 0.5014, 0.5487], ["O", 0.5221, 0.275, 0.0682], ["O", 0.3793, 0.2238, 0.8809], ["O", 0.7287, 0.542, 0.9491], ["Al", 0.6286, 0.5662, 0.8402], ["Al", 0.451, 0.0399, 0.5827], ["Al", 0.1382, 0.6491, 0.9656], ["Ge", 0.9877, 0.8121, 0.9044], ["O", 0.0338, 0.737, 0.0382], ["O", 0.3728, 0.9123, 0.5716], ["O", 0.3081, 0.6712, 0.2291], ["O", 0.6143, 0.5251, 0.5128], ["O", 0.8212, 0.1379, 0.3457], ["O", 0.9763, 0.9627, 0.3733], ["Al", 0.636, 0.0737, 0.7566], ["Al", 0.424, 0.1222, 0.3019], ["O", 0.2529, 0.5636, 0.774], ["O", 0.7534, 0.0009, 0.1646], ["Al", 0.6915, 0.0662, 0.274], ["Ge", 0.2839, 0.8281, 0.6561], ["Ge", 0.2807, 0.358, 0.2122], ["Ge", 0.5533, 0.3328, 0.1992], ["O", 0.9013, 0.5352, 0.4305], ["O", 0.2975, 0.6497, 0.9838], ["O", 0.1137, 0.3434, 0.1685], ["O", 0.6747, 0.409, 0.1427]]}, "run_times": ["r²SCAN and HSE06 on the channel's crystal in our DFT code (8 atoms): 8 s on 16 vCPUs (Intel Xeon).", "melt, quench and vibrations of the glass with PET-MAD, 6 runs (112 atoms): 2,410 to 2,509 s each on 4 vCPUs (AMD EPYC).", "r²SCAN relaxation of the glass in our DFT code, 6 runs (112 atoms): 117 to 485 s each on 16 vCPUs (AMD EPYC, Intel Xeon).", "levels of the glass in our DFT code, once with HSE06 and twice with dielectric-dependent PBE0, 6 runs (112 atoms): 287 to 1,444 s each on 16 vCPUs (AMD EPYC, Intel Xeon).", "melt and quench of the insulator on the channel with PET-MAD, 10 runs (292 atoms): 1,281 to 2,148 s each on 16 vCPUs (AMD EPYC, Intel Xeon).", "r²SCAN relaxation of the stack in our DFT code, 10 runs (388 atoms): 254 to 782 s each on 16 vCPUs (Intel Xeon)."]}